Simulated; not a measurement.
{"material": "amorphous SiO₂/largely crystalline HfO₂ with an oxide layer of 50% Li and 50% U", "family": "dipole layers between amorphous silica and largely crystalline hafnia", "design": {"dopant": "Li", "codopant": "U", "share": 50}, "added_cations_1e14_per_cm2": {"Li": 3.63, "U": 3.63}, "method": "Learned potentials made this structure. NEP89 quenched the two films, and PET-MAD relaxed them, and then, with every mass set to 25 u, melted the middle of the stack at 5000 K, held it at 3200 K for 4.5 ps, cooled it to 1400 K in 9 ps and then to 100 K, and relaxed it. r²SCAN at 500 eV (PAW, Γ point, dipole correction) then relaxed it for up to 12 steps, towards 0.12 eV/Å. Atoms tagged 0 stayed where the potentials put them, and those tagged 2 moved as one body. The undoped stacks' and crystalline oxides' values were calculated beforehand in the DFT code, with the same PAW files. A threshold shift is the vacuum step of a blank, which is the same stack with a layer of HfO₂, less this stack's.", "check_against_measurements": "This method missed its check: for six elements, differences between mean shifts were 0.32 V off, where 0.25 was allowed and predicting no change gives 0.44. That supports a large change's direction, and not its size. The other quantities are unchecked. No measured shift was compared for Li. No measured shift was compared for U.", "limits": "There is no silicon channel, gate metal or fixed charge, and the layer was put at the interface by hand. The potentials have no explicit long-range electrostatics. PET-MAD's energies favour large dipoles more than r²SCAN's do, so it probably exaggerates differences between layers. The slab's free faces can set its gap. The melt's height is fixed by an assumed volume for each oxide, which the added thickness mostly repeats.", "note": "This is one small glass. Its step scatters from glass to glass by 0.6 to 1.2 V, depending on the layer, so only the mean of many is a prediction. A state's shares are as the DFT code divides it among the atoms, and another division would give other shares.", "zero_of_the_shifts": "The blank only adds HfO₂ to HfO₂, which should shift nothing, yet its vacuum step lies 0.26 ± 0.05 V from that of the stack with no layer, for an unknown cause. So the zero of these shifts is unsure by about that much, and those from the blank were mostly more negative than the measured ones.", "threshold_shift_of_all_cells_V": {"mean": -0.603, "standard_error": 0.077, "cells": 122, "mean_from_the_stack_with_no_layer": -0.338}, "r2SCAN": {"vacuum_step_hafnia_less_silica_eV": 1.783, "slab_gap_eV": 0.927, "highest_filled_state_shares": {"O": 0.95, "Si": 0.0, "Hf": 0.05, "Li": 0.0, "U": 0.0}, "lowest_empty_state_shares": {"O": 0.1, "Si": 0.0, "Hf": 0.0, "Li": 0.0, "U": 0.9}, "threshold_shift_V": -3.458, "largest_force_left_eV_per_angstrom": 0.114, "dopants": {"Li": {"effective_coordination_number": 3.33, "oxygen_bond_angstrom": 1.948, "share_of_its_oxygens_on_Si": 0.5, "share_of_its_oxygens_on_Hf": 0.57}, "U": {"effective_coordination_number": 3.79, "oxygen_bond_angstrom": 1.962, "share_of_its_oxygens_on_Si": 0.18, "share_of_its_oxygens_on_Hf": 0.59}}, "Si_O_Si_bridges": 42, "oxygens_on_one_Si": 12, "O_O_bonds": 0}, "structure_from_the_learned_potentials": {"cell_angstrom": [10.5, 10.5, 29.0], "elements": "O O O Si O O O Si Si Si O O O O Si O O O O O O O O O O Si Si O O O Si Si O Si O O Si O O O Si Si Si O Si O O Si O O O O O O O O Si O Si O O Si Si O Si O Si Si O Si O O O Hf O O Hf O O Hf O O O Hf O O Hf Hf Hf O O Hf Hf O O O Hf Hf O O O O O O O Hf O Hf Hf Hf O O O O O O O Hf O O Hf O O Hf O Hf O O O Hf Hf O Hf O O O O O O O O Hf Hf O O Li O O O O O Li O U O U O O O U Li O O U O Li", "tags": "1001110110101101100000101001101011100010000010100111001000101100001101112212211111121222211122112122221221111212122211112211211111112121122221211111111111111111111111", "positions_angstrom": [[5.753, 9.852, 11.865], [8.244, 7.063, 5.013], [1.873, 1.411, 6.832], [2.291, 2.873, 11.111], [1.806, 3.479, 12.49], [2.275, 6.971, 12.844], [1.326, 9.439, 7.101], [6.581, 4.713, 10.543], [10.169, 2.815, 9.464], [7.905, 9.722, 8.308], [5.863, 3.454, 9.688], [9.821, 8.393, 6.291], [5.671, 5.442, 11.59], [8.506, 9.721, 11.534], [4.308, 3.884, 6.221], [9.744, 4.022, 14.217], [3.458, 3.79, 10.442], [9.495, 9.501, 8.638], [7.973, 9.884, 5.097], [5.726, 4.216, 5.498], [7.394, 2.097, 5.365], [3.8, 10.243, 7.326], [3.709, 6.305, 18.224], [7.485, 3.846, 7.414], [7.304, 5.592, 9.344], [7.238, 3.66, 5.801], [0.405, 1.994, 6.581], [1.183, 2.915, 9.931], [7.71, 3.848, 11.348], [1.698, 5.361, 7.568], [1.821, 7.586, 11.463], [2.68, 9.256, 7.949], [7.563, 1.92, 12.983], [2.114, 10.437, 10.829], [9.367, 2.079, 10.668], [7.784, 0.582, 7.427], [1.443, 4.853, 6.037], [3.001, 4.612, 5.527], [7.028, 1.251, 10.543], [8.394, 4.509, 5.023], [8.338, 4.94, 8.272], [3.43, 1.327, 7.222], [1.965, 6.646, 8.507], [0.536, 7.417, 8.564], [6.195, 4.414, 16.176], [4.382, 4.26, 7.825], [9.471, 4.244, 9.192], [0.031, 8.687, 7.694], [7.431, 8.528, 7.27], [9.436, 1.279, 15.216], [0.531, 0.103, 11.003], [5.264, 3.958, 17.393], [0.649, 3.451, 5.944], [0.347, 5.81, 5.234], [6.89, 9.53, 9.502], [4.195, 2.248, 6.134], [9.213, 5.822, 5.549], [9.158, 5.789, 7.176], [7.949, 2.242, 11.459], [9.852, 1.128, 5.701], [2.236, 6.655, 10.148], [10.094, 9.584, 11.876], [8.248, 0.815, 5.873], [3.086, 7.684, 7.888], [8.273, 8.459, 5.854], [10.147, 2.132, 7.977], [0.149, 0.349, 14.782], [4.326, 3.366, 9.172], [3.798, 1.894, 8.694], [7.026, 10.143, 10.996], [2.725, 9.088, 11.581], [0.271, 8.138, 11.442], [9.378, 0.998, 21.712], [5.455, 9.834, 22.412], [5.127, 10.376, 14.532], [4.181, 2.692, 23.61], [5.654, 6.155, 22.1], [10.059, 3.522, 17.589], [9.741, 7.914, 21.252], [9.072, 4.113, 19.388], [7.939, 5.61, 18.737], [1.002, 5.536, 15.397], [5.092, 7.528, 13.64], [3.074, 7.718, 23.356], [10.152, 5.741, 20.026], [1.286, 4.368, 21.917], [5.548, 2.622, 22.07], [8.008, 0.955, 23.248], [0.617, 6.364, 21.9], [3.598, 4.874, 14.136], [9.489, 0.57, 17.771], [0.69, 9.605, 17.929], [2.834, 4.371, 23.219], [3.635, 9.672, 23.805], [9.058, 3.735, 21.436], [7.463, 6.913, 21.091], [0.216, 2.566, 22.177], [4.257, 0.738, 19.289], [6.253, 8.103, 22.901], [7.103, 5.942, 23.597], [4.04, 4.275, 21.574], [6.568, 4.34, 21.693], [3.928, 2.102, 14.657], [8.968, 9.476, 23.21], [1.38, 8.313, 22.447], [3.604, 7.782, 19.667], [10.328, 7.367, 14.036], [5.633, 5.675, 13.685], [1.318, 2.44, 18.361], [8.229, 7.577, 22.771], [2.478, 9.025, 18.584], [9.377, 2.625, 23.729], [2.204, 3.326, 16.43], [1.703, 2.701, 23.782], [1.804, 6.126, 23.661], [1.358, 0.709, 22.241], [5.094, 2.572, 19.857], [8.73, 7.304, 19.464], [8.792, 6.893, 16.226], [5.959, 3.726, 14.64], [10.465, 9.805, 21.648], [4.108, 7.745, 21.698], [4.863, 9.498, 20.082], [3.163, 0.552, 15.703], [6.392, 0.012, 23.987], [8.706, 0.664, 19.601], [10.316, 7.849, 18.23], [0.045, 2.497, 19.936], [7.906, 2.368, 18.84], [4.348, 9.18, 13.181], [8.611, 2.152, 16.82], [10.315, 10.043, 13.385], [8.14, 4.268, 23.095], [7.648, 5.634, 13.748], [6.671, 0.894, 21.683], [2.465, 1.334, 19.538], [4.306, 0.567, 17.309], [6.902, 2.707, 23.578], [9.533, 6.001, 23.107], [4.058, 0.896, 21.734], [4.259, 5.983, 23.619], [6.008, 1.677, 14.447], [2.933, 1.091, 23.38], [8.02, 9.349, 19.592], [0.468, 9.549, 15.782], [1.065, 6.374, 18.886], [2.895, 7.51, 15.963], [5.842, 5.934, 15.764], [5.248, 6.147, 20.044], [2.39, 9.955, 9.341], [1.425, 1.375, 14.548], [6.91, 2.053, 8.708], [2.108, 6.731, 20.416], [2.189, 3.607, 14.583], [6.828, 1.578, 16.121], [4.337, 4.55, 19.25], [2.823, 1.313, 11.282], [7.788, 4.101, 16.34], [0.101, 10.22, 19.78], [9.24, 5.505, 15.222], [4.496, 6.792, 16.624], [1.636, 0.857, 17.102], [2.721, 9.505, 14.35], [1.461, 7.583, 14.863], [2.5, 3.979, 18.932], [8.046, 3.877, 13.328]]}, "structure_after_r2SCAN": {"cell_angstrom": [10.5, 10.5, 29.0], "elements": "O O O Si O O O Si Si Si O O O O Si O O O O O O O O O O Si Si O O O Si Si O Si O O Si O O O Si Si Si O Si O O Si O O O O O O O O Si O Si O O Si Si O Si O Si Si O Si O O O Hf O O Hf O O Hf O O O Hf O O Hf Hf Hf O O Hf Hf O O O Hf Hf O O O O O O O Hf O Hf Hf Hf O O O O O O O Hf O O Hf O O Hf O Hf O O O Hf Hf O Hf O O O O O O O O Hf Hf O O Li O O O O O Li O U O U O O O U Li O O U O Li", "tags": "1001110110101101100000101001101011100010000010100111001000101100001101112212211111121222211122112122221221111212122211112211211111112121122221211111111111111111111111", "positions_angstrom": [[5.885, 9.392, 11.894], [8.244, 7.063, 5.013], [1.873, 1.411, 6.832], [2.31, 2.828, 11.154], [1.948, 3.319, 12.61], [2.69, 6.96, 12.798], [1.326, 9.439, 7.101], [6.626, 4.6, 10.62], [10.143, 2.785, 9.474], [7.905, 9.722, 8.308], [5.855, 3.392, 9.712], [9.821, 8.393, 6.291], [5.746, 5.32, 11.698], [8.627, 9.548, 11.55], [4.308, 3.884, 6.221], [9.877, 3.675, 14.202], [3.416, 3.789, 10.421], [9.495, 9.501, 8.638], [7.973, 9.884, 5.097], [5.726, 4.216, 5.498], [7.394, 2.097, 5.365], [3.8, 10.243, 7.326], [4.052, 5.776, 18.38], [7.485, 3.846, 7.414], [7.323, 5.514, 9.411], [7.238, 3.66, 5.801], [0.405, 1.994, 6.581], [1.119, 2.89, 10.05], [7.689, 3.641, 11.407], [1.698, 5.361, 7.568], [2.003, 7.536, 11.485], [2.68, 9.256, 7.949], [7.776, 1.647, 13.055], [2.174, 10.387, 10.868], [9.271, 1.918, 10.522], [7.784, 0.582, 7.427], [1.443, 4.853, 6.037], [3.001, 4.612, 5.527], [6.95, 1.058, 10.724], [8.394, 4.509, 5.023], [8.338, 4.94, 8.272], [3.43, 1.327, 7.222], [1.965, 6.646, 8.507], [0.536, 7.417, 8.564], [6.507, 4.021, 16.292], [4.382, 4.26, 7.825], [9.48, 4.228, 9.182], [0.031, 8.687, 7.694], [7.431, 8.528, 7.27], [9.797, 0.964, 15.414], [0.606, 0.023, 11.173], [5.602, 3.493, 17.495], [0.649, 3.451, 5.944], [0.347, 5.81, 5.234], [6.941, 9.464, 9.516], [4.195, 2.248, 6.134], [9.213, 5.822, 5.549], [9.158, 5.789, 7.176], [7.977, 2.05, 11.521], [9.852, 1.128, 5.701], [2.298, 6.62, 10.124], [10.203, 9.42, 11.985], [8.248, 0.815, 5.873], [3.086, 7.684, 7.888], [8.273, 8.459, 5.854], [10.147, 2.132, 7.977], [0.421, -0.044, 14.924], [4.322, 3.364, 9.184], [3.798, 1.894, 8.694], [7.105, 9.92, 11.074], [2.852, 9.055, 11.57], [0.435, 8.011, 11.501], [9.788, 0.525, 21.875], [5.864, 9.361, 22.576], [5.247, 10.118, 14.453], [4.59, 2.219, 23.774], [6.063, 5.682, 22.263], [10.386, 3.059, 17.765], [10.147, 7.444, 21.409], [9.456, 3.684, 19.576], [8.342, 5.165, 18.867], [1.292, 5.071, 15.408], [5.333, 7.253, 13.92], [3.484, 7.244, 23.52], [10.554, 5.287, 20.171], [1.696, 3.895, 22.081], [5.957, 2.148, 22.233], [8.418, 0.482, 23.412], [1.026, 5.891, 22.063], [3.846, 4.534, 14.228], [9.86, 0.164, 17.935], [1.013, 9.115, 18.079], [3.244, 3.898, 23.383], [4.045, 9.199, 23.969], [9.473, 3.269, 21.602], [7.863, 6.429, 21.247], [0.625, 2.093, 22.34], [4.63, 0.283, 19.427], [6.663, 7.63, 23.065], [7.512, 5.469, 23.761], [4.45, 3.802, 21.738], [6.978, 3.867, 21.856], [4.18, 1.861, 14.876], [9.378, 9.003, 23.374], [1.789, 7.839, 22.611], [3.981, 7.306, 19.823], [10.702, 6.936, 13.995], [5.834, 5.398, 13.84], [1.641, 1.925, 18.523], [8.639, 7.103, 22.935], [2.792, 8.438, 18.663], [9.786, 2.152, 23.893], [2.373, 2.857, 16.529], [2.113, 2.228, 23.946], [2.214, 5.653, 23.824], [1.768, 0.236, 22.405], [5.45, 2.122, 19.988], [9.11, 6.848, 19.638], [9.103, 6.598, 16.169], [6.281, 3.387, 14.707], [10.875, 9.332, 21.812], [4.517, 7.272, 21.862], [5.195, 9.023, 20.158], [3.466, 0.173, 15.846], [6.801, -0.461, 24.151], [9.101, 0.226, 19.789], [10.652, 7.355, 18.308], [0.412, 1.999, 20.093], [8.253, 1.919, 19.021], [4.464, 8.765, 13.241], [8.922, 1.755, 17.026], [10.403, 9.736, 13.522], [8.55, 3.795, 23.259], [7.841, 5.37, 13.797], [7.081, 0.42, 21.847], [2.81, 0.764, 19.625], [4.631, 0.15, 17.419], [7.311, 2.234, 23.742], [9.942, 5.528, 23.271], [4.467, 0.422, 21.898], [4.669, 5.51, 23.782], [6.261, 1.338, 14.578], [3.343, 0.618, 23.544], [8.43, 8.904, 19.757], [0.704, 9.088, 15.848], [1.433, 5.977, 19.028], [3.122, 7.013, 16.114], [6.105, 5.541, 15.91], [5.617, 5.678, 20.183], [2.333, 9.932, 9.342], [1.738, 0.923, 14.598], [6.862, 1.912, 8.915], [2.527, 6.226, 20.578], [2.449, 3.231, 14.714], [7.152, 1.158, 16.186], [4.7, 4.082, 19.422], [2.893, 1.282, 11.217], [8.111, 3.725, 16.418], [0.496, 9.725, 19.925], [9.477, 5.164, 15.204], [4.746, 6.37, 16.787], [1.944, 0.359, 17.19], [2.965, 9.054, 14.562], [1.754, 7.17, 14.955], [2.894, 3.423, 19.031], [8.052, 3.5, 13.582]]}, "run_times": ["melt and quench of 2 cells with the learned potential PET-MAD, 64 runs (166 atoms): 2,204 to 5,526 s each on 4 vCPUs (AMD EPYC, Intel Xeon).", "r²SCAN relaxation, 127 runs (166 atoms): 460 to 5,782 s each on 16 vCPUs (AMD EPYC, Intel Xeon).", "HSE06 single point, 4 runs (166 atoms): 668 to 1,312 s each on 16 vCPUs (AMD EPYC, Intel Xeon)."]}